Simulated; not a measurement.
{"subject": "Segregation of Mo in place of Si to the (114)[1-10] symmetric tilt boundary of MoSi2 (C11b)", "series": ["Guests in place of Si at the (114)[1-10] symmetric tilt boundary of MoSi2 (C11b), in which the guest changes", "Mo in place of Si at the grain boundaries of MoSi2 (C11b), in which the boundary changes"], "method": "Plane-wave PAW r²SCAN, at a cutoff of 450 eV, with no spin–orbit coupling, zero-point energy or entropy. The periodic cell has 144 sites and one guest for every 0.81 nm² of the boundary, 9.1 Å from its images. Its size is fixed, and its second boundary, whose atoms are held, is 12.0 Å away. The learned potential PET-MAD proposed forms at the boundary from 63 starts. r²SCAN relaxed 6 of those forms, mostly the likeliest to be lowest. The perfect crystal, in a cell of 81 sites, was searched likewise. A guest beside a vacancy wasn't tried, and a large one may lie lower there. Relaxations ran to 0.015 eV/Å, looser than the program's default, on 4 k-points with a Gaussian smearing of 0.25 eV. Each energy is a single point on 29 k-points, at a smearing of 0.15 eV, with a search for lower electronic states, extrapolated to no smearing. In those the program solves a few k-points and interpolates to the rest, which isn't its default, and the search's trials take a coarser mesh. The other cells' meshes are about as dense. The other methods are such single points on r²SCAN's lowest structures, scaled to their own volume of MoSi2: PBEsol (300 eV, lengths × 0.9978) and RPBE (300 eV, lengths × 1.0101). Neighbours are an element's atoms up to 1.25 times as far as its nearest. A Bader charge is left out where the program warned that the basins are ill-defined. A segregation energy is a form's energy less that of the guest's lowest form in the perfect crystal, so a negative one means that the boundary binds it. The perfect crystal's lowest form was also relaxed in r²SCAN in a cell of 432 sites. That changes its lowest energy by -0.07 eV in r²SCAN, -0.08 eV in PBEsol and -0.06 eV in RPBE, and the segregation energies count from there. Whether the guest would dissolve or precipitate isn't tested.", "known_errors": "In our tests on 6 cases in conducting compounds, twice the area moved the lowest segregation energy by 0.03 eV on average (3% of the mean size, and at most 0.05 eV), and the change in the work of separation by 0.02 eV on average (2% of the mean size, and at most 0.03 eV). Harder searches on other potentials found a form over 0.05 eV lower, in the bulk or at the boundary, in 1 of 20 random cases, and on the faces in 1 of 20. The wider cells were of NiAl, RuAl and TiN, the searches were in those, ZrN and TaN, and neither had a silicide or an antisite. In MoSi2 and WSi2 a defect's energy can converge slowly with the cell's size. So a weak binding's sign may differ at a lower coverage. ", "lab_check": "Too few measurements could be compared to pass or fail our segregation energies in conducting compounds. Against the only one, a loosely measured free energy in NiAl, r²SCAN bound the guest too strongly, by 438% of the measured size.", "clean_boundary": {"method": "r²SCAN", "crystal": "C11b", "disorientation_deg": 81.73, "energy_J_m2": 1.927, "excess_volume_A": 0.18, "work_of_separation_J_m2": 3.55, "roomiest_hole_radius_A": 2.0, "roomiest_hole_radius_in_the_bulk_A": 1.73, "repeat_in_coincidence_cells": 1, "found_by": "A search of 1,201 trials on interatomic potentials, ranked by the learned PET-MAD, varied the grains' slide, the boundary's number of atoms and its repeat, at the crystal's composition. r²SCAN relaxed the lowest candidates, and this is the lowest of those that ended soundly, or the simplest that ties with it."}, "in_the_perfect_crystal": [{"form": "in place of Si", "r²SCAN": {"site_without_the_guest": {"neighbours": "9 Si at a mean 2.88 Å and 5 Mo at a mean 2.60 Å", "Voronoi_volume_A3": 13.4}, "guest_to_neighbours_A": {"Mo": [2.56, 2.67, 2.67, 2.67, 2.67], "Si": [2.65, 2.65, 2.65, 2.65, 2.67, 3.18, 3.18, 3.19, 3.19]}, "guest_Voronoi_volume_A3": 13.9, "largest_move_of_the_host_A": 0.06, "guest_Bader_charge_e": 0.44, "guest_Hirshfeld_moment_muB": 0.85}, "PBEsol": {"guest_Hirshfeld_moment_muB": 0.55}, "RPBE": {"guest_Hirshfeld_moment_muB": 0.68}}], "at_the_boundary": [{"form": "in place of Si, 0.2 Å from the plane", "such_places_per_nm2": 3.69, "r²SCAN": {"site_without_the_guest": {"neighbours": "5 Si at a mean 2.47 Å and 3 Mo at a mean 2.55 Å", "Voronoi_volume_A3": 13.2}, "guest_to_neighbours_A": {"Si": [2.29, 2.46, 2.47, 2.49, 2.54], "Mo": [2.64, 2.69, 2.7, 3.2]}, "guest_Voronoi_volume_A3": 13.7, "largest_move_of_the_host_A": 0.23, "guest_Bader_charge_e": -0.04, "guest_Hirshfeld_moment_muB": 0.0, "segregation_energy_eV": -3.1}, "PBEsol": {"guest_Hirshfeld_moment_muB": 0.0}, "RPBE": {"guest_Hirshfeld_moment_muB": 0.0}}, {"form": "in place of Si, 0.5 Å from the plane (the roomiest site)", "such_places_per_nm2": 3.69, "r²SCAN": {"site_without_the_guest": {"neighbours": "3 Si at a mean 2.56 Å and 5 Mo at a mean 2.65 Å", "Voronoi_volume_A3": 14.9}, "guest_off_that_site_A": 1.2, "guest_to_neighbours_A": {"Si": [2.44, 2.46, 2.51, 2.56, 2.64, 2.67], "Mo": [2.63, 2.72, 2.92, 3.13, 3.28]}, "guest_Voronoi_volume_A3": 15.0, "largest_move_of_the_host_A": 0.46, "guest_Hirshfeld_moment_muB": 0.0, "segregation_energy_eV": -2.72}}, {"form": "in place of Si, 0.6 Å from the plane", "such_places_per_nm2": 3.69, "r²SCAN": {"site_without_the_guest": {"neighbours": "6 Si at a mean 2.61 Å and 4 Mo at a mean 2.59 Å", "Voronoi_volume_A3": 13.4}, "guest_off_that_site_A": 0.71, "guest_to_neighbours_A": {"Si": [2.38, 2.4, 2.42, 2.63, 2.74, 2.87], "Mo": [2.46, 2.84, 2.98]}, "guest_Voronoi_volume_A3": 14.4, "largest_move_of_the_host_A": 0.41, "guest_Bader_charge_e": 0.09, "guest_Hirshfeld_moment_muB": 0.0, "segregation_energy_eV": -1.93}}, {"form": "in place of Si, 1.6 Å from the plane", "such_places_per_nm2": 3.69, "r²SCAN": {"site_without_the_guest": {"neighbours": "6 Si at a mean 2.61 Å and 4 Mo at a mean 2.60 Å", "Voronoi_volume_A3": 13.4}, "guest_off_that_site_A": 0.35, "guest_to_neighbours_A": {"Si": [2.39, 2.47, 2.49, 2.65, 2.78, 2.79, 2.83], "Mo": [2.68, 2.68, 2.76, 2.79]}, "guest_Voronoi_volume_A3": 13.9, "largest_move_of_the_host_A": 0.31, "guest_Bader_charge_e": 0.19, "guest_Hirshfeld_moment_muB": 0.0, "segregation_energy_eV": -1.54}}, {"form": "in place of Si, 1.7 Å from the plane (the tightest site)", "such_places_per_nm2": 3.69, "r²SCAN": {"site_without_the_guest": {"neighbours": "5 Si at a mean 2.57 Å and 5 Mo at a mean 2.61 Å", "Voronoi_volume_A3": 13.1}, "guest_to_neighbours_A": {"Si": [2.43, 2.54, 2.62, 2.66, 2.67, 2.94], "Mo": [2.53, 2.59, 2.68, 2.78, 2.79]}, "guest_Voronoi_volume_A3": 13.6, "largest_move_of_the_host_A": 0.18, "guest_Bader_charge_e": 0.24, "guest_Hirshfeld_moment_muB": 0.0, "segregation_energy_eV": -1.34}}], "lowest_form": {"segregation_energy_eV": {"r²SCAN": -3.1, "PBEsol": -3.12, "RPBE": -3.01}, "agreement": "The methods agree on the sign. In r²SCAN, PBEsol and RPBE the boundary binds the guest. They span 0.11 eV, or 4% of the largest."}, "cohesion": {"method": "The cell is parted at the weakest cut that was found for the clean boundary (others may be as weak) by 13 Å of vacuum, with a dipole correction, and relaxed. The change in the work of separation is the guest's energy on the faces less that in its lowest form at the boundary (Rice and Wang's measure), so a positive one strengthens it and a negative one embrittles it. This is ideal brittle parting, with no plasticity, and it matters only as far as the guest gathers there. r²SCAN relaxed 5 of the potential's forms on the faces.", "lab_check": "Too few measurements could be compared to pass or fail our changes to cohesion in conducting compounds. r²SCAN had the right sign for 0 of 2 guests that mechanical tests find to strengthen NiAl's boundaries, or for 2 of 2 with the guest left where the cut finds it. No other compound was checked.", "doubts": ["Some of these results are doubtful; see the notes after them."], "with_the_guest_in_its_lowest_form_on_or_just_under_either_face": {"form": "in place of Si, 1.7 Å beneath the outermost plane of a face that ends in Mo and Si", "r²SCAN": {"site_without_the_guest": {"neighbours": "5 Si at a mean 2.58 Å and 5 Mo at a mean 2.59 Å", "Voronoi_volume_A3": 13.0}, "guest_off_that_site_A": 0.62, "guest_to_neighbours_A": {"Mo": [2.42, 2.59, 2.8, 2.8], "Si": [2.62, 2.64, 2.72, 2.75, 2.85, 2.92, 3.04]}, "guest_Voronoi_volume_A3": 15.5, "largest_move_of_the_host_A": 1.76, "guest_Bader_charge_e": 0.53, "guest_Hirshfeld_moment_muB": 0.0, "change_in_work_function_eV": 0.33, "segregation_energy_eV": -2.48}, "PBEsol": {"guest_Hirshfeld_moment_muB": 0.0}, "RPBE": {"guest_Hirshfeld_moment_muB": 0.0}, "change_in_work_of_separation_eV_per_guest": {"r²SCAN": 0.61, "PBEsol": 0.7, "RPBE": 0.61}, "at_this_coverage": {"r²SCAN": {"J_m2": 0.12, "percent_of_the_clean_work": 3.4}}, "agreement": "The methods agree on the sign. In r²SCAN, PBEsol and RPBE it raises the work of separation of the boundary. They span 0.09 eV, or 13% of the largest."}, "with_the_guest_left_where_that_cut_finds_it": {"form": "in place of Si, 0.1 Å beneath the outermost plane of a face", "r²SCAN": {"site_without_the_guest": {"neighbours": "2 Si at a mean 2.51 Å and 3 Mo at a mean 2.62 Å"}, "guest_off_that_site_A": 0.4, "guest_to_neighbours_A": {"Mo": [2.38, 2.72, 2.72], "Si": [2.39, 2.79, 2.81, 2.81]}, "largest_move_of_the_host_A": 0.37, "guest_Bader_charge_e": 0.2, "guest_Hirshfeld_moment_muB": 0.0, "change_in_work_function_eV": -0.38, "segregation_energy_eV": -1.86}, "PBEsol": {"guest_Hirshfeld_moment_muB": 0.0}, "RPBE": {"guest_Hirshfeld_moment_muB": 0.0}, "change_in_work_of_separation_eV_per_guest": {"r²SCAN": 1.23, "PBEsol": 1.26, "RPBE": 1.21}, "at_this_coverage": {"r²SCAN": {"J_m2": 0.24, "percent_of_the_clean_work": 6.8}}, "agreement": "The methods agree on the sign. In r²SCAN, PBEsol and RPBE it raises the work of this parting, which isn't the easiest. They span 0.05 eV, or 4% of the largest."}, "notes_on_the_results": {"doubts": ["Relaxed again without the guest, the host of the form that the cut leaves ends in another form, 0.39 eV below the clean parted cell in r²SCAN. The guest's energies there count from that host. If it takes that form only once the guest has gone, they're too high by as much.", "In r²SCAN, on the faces, the cell without the guest is magnetic, which may be an artefact.", "So its faces are metastable, and the value of a guest that disturbs them is unsure by up to about 0.4 eV."]}}, "structure": {"about": "The lowest form at the boundary, relaxed in r²SCAN, in Å, from the guest outwards. The boundary is normal to z.", "cell": [[6.792, -5.982, 0.0], [6.792, 5.982, 0.0], [0.0, 0.0, 24.034]], "atoms": "Mo 0.00 0.00 0.00; Si -1.88 1.24 0.47; Si 0.88 -0.71 2.19; Si -1.35 -1.74 -1.11; Si 1.19 -0.77 -2.05; Si -1.55 -1.61 1.21; Mo 1.18 1.79 -1.54; Mo 1.04 -2.47 0.05; Mo 0.79 1.93 1.72; Si 2.73 1.07 0.52; Mo -1.13 0.03 -2.99; Mo -1.49 0.17 3.06; Si -1.11 2.55 -2.41; Si 3.09 -1.58 1.25; Si 3.25 -1.71 -1.15; Mo -1.38 3.65 0.10; Si -3.36 -0.79 -2.10; Si -1.50 2.72 2.60; Mo -3.38 1.83 -1.53; Si 1.16 0.92 -3.96; Si 0.73 -3.27 2.60; Si 0.78 1.03 4.10; Si 1.17 -3.41 -2.42; Si -3.74 -0.68 2.14; Mo 3.05 0.16 3.14; Mo -3.70 -2.39 0.10; Si -4.41 0.02 -0.20; Si -1.10 -2.52 -3.50; Si 0.92 4.21 -1.14; Mo -1.05 -4.17 -1.51; Mo 3.42 0.06 -3.03; Mo -3.84 1.88 1.67; Si -1.50 -2.40 3.64; Si 0.78 4.39 1.26; Mo -1.54 -4.09 1.69; Si 4.71 0.09 -0.09; Si 3.04 2.72 2.61; Mo 1.16 -1.65 -4.45; Mo 0.76 -1.53 4.58; Si 3.43 2.56 -2.39; Si 0.57 -4.86 0.63; Si 1.16 3.46 -3.51; Si 0.77 3.58 3.66; Si -3.37 0.93 -3.95; Si 3.04 -2.42 3.66; Si -1.11 1.77 -4.95; Si 3.43 -2.51 -3.52; Si -1.10 -0.79 -5.42; Si -3.74 1.01 4.09; Si -1.50 1.89 5.10; Si -1.49 -0.68 5.55; Si 5.33 -0.68 2.17; Mo -3.37 -1.66 -4.47; Si 5.70 -0.76 -2.07; Mo -3.76 -1.53 4.59; Si 3.04 1.89 5.11; Si 3.43 1.78 -4.95; Mo -1.11 4.32 -4.46; Si 3.03 -0.68 5.58; Mo -5.65 0.04 -3.01; Si 3.43 -0.79 -5.42; Si 1.17 0.05 -6.45; Mo -1.50 4.44 4.60; Si 0.77 -4.09 5.10; Si 1.16 -4.20 -4.95; Mo 1.16 2.62 -5.95; Si 0.76 0.16 6.60; Mo 0.76 2.73 6.08; Si 5.31 1.03 4.10; Mo -6.02 0.17 3.13; Mo -1.09 -3.36 -5.95; Si 5.69 0.93 -3.95; Mo -1.50 -3.24 6.08; Si -3.36 0.05 -6.45; Mo -3.36 2.62 -5.95; Si 1.17 -2.52 -6.91; Si 0.76 -2.41 7.07; Mo 3.03 -3.25 6.07; Mo -1.09 0.91 -7.43; Si -3.76 0.16 6.60; Si 0.77 5.30 5.58; Mo -1.50 1.04 7.56; Si -1.10 3.47 -6.91; Si -5.63 -0.79 -5.42; Si -1.50 3.58 7.07; Si -3.36 -2.52 -6.92; Si -1.10 -1.65 -7.93; Mo 3.03 1.04 7.57; Mo 3.43 0.91 -7.43; Si -1.50 -1.55 8.07; Si -3.76 -2.40 7.07; Si 5.29 0.16 6.61; Si 5.69 0.05 -6.45; Si 1.17 1.78 -8.37; Si 0.76 1.90 8.51; Si 3.03 -1.56 8.07; Si 3.43 -1.65 -7.93; Mo 1.16 -0.80 -8.91; Mo 0.77 -0.67 9.01; Mo 0.76 -4.95 7.57; Si 1.16 4.33 -7.93; Si -3.36 1.78 -8.37; Si 0.76 4.43 8.07; Mo -5.62 0.91 -7.43; Si -1.10 -4.20 -8.37; Si -3.77 1.89 8.51; Mo -3.36 -0.80 -8.91; Si -1.51 -4.08 8.51; Mo -3.76 -0.67 9.01; Si -1.09 2.63 -9.41; Si -1.13 0.04 -9.86; Si -1.54 0.14 9.93; Si 1.18 -3.35 -9.41; Si -1.51 2.80 9.62; Si 0.75 -3.18 9.62; Si 3.44 2.63 -9.41; Si 2.99 0.14 9.93; Si 3.40 0.04 -9.86; Si 3.02 2.80 9.62; Mo 5.30 -0.67 9.01; Mo 5.69 -0.80 -8.91; Mo -1.06 -2.52 -10.36; Si 1.15 0.95 -10.77; Mo -1.54 -2.44 10.51; Mo 1.21 3.46 -10.36; Si 0.97 1.12 10.89; Mo 0.73 3.54 10.51; Mo 2.99 -2.44 10.51; Mo 3.47 -2.52 -10.36; Si -3.38 0.95 -10.77; Si -5.66 0.04 -9.86; Si -3.56 1.12 10.89; Si -6.07 0.14 9.93; Si 1.36 -1.78 -11.44; Si -0.49 -0.67 11.86; Si -3.17 -1.78 -11.44; Mo -1.24 1.73 -11.93; Si 5.68 0.95 -10.77; Si -0.91 4.20 -11.44; Si 5.49 1.12 10.89; Mo 3.28 1.73 -11.93; Si 4.03 -0.67 11.86; Mo 1.02 -4.25 -11.93; Si -5.02 -0.67 11.86"}, "run_times": ["relaxations with the learned potential PET-MAD, which propose the guest's sites, 3 runs (81 to 144 atoms): 51 to 420 s each on 16 vCPUs (AMD EPYC).", "r²SCAN relaxation, 20 runs (81 to 144 atoms): 65 to 2,666 s each on 8 vCPUs (AMD EPYC).", "r²SCAN single point, with a search for lower electronic states, in the DFT code, 3 runs (81 atoms): 231 to 405 s each on 8 vCPUs (AMD EPYC).", "r²SCAN single point, with a search for lower electronic states, in the DFT code (81 atoms): 239 s on 16 vCPUs (Intel Xeon).", "PBEsol stresses of the perfect crystal, for its lattice, in the DFT code (3 atoms): 20 s on 16 vCPUs (AMD EPYC).", "PBEsol single point, with a search for lower electronic states, in the DFT code, 4 runs (81 atoms): 78 to 201 s each on 8 vCPUs (AMD EPYC, Intel Xeon).", "RPBE stresses of the perfect crystal, for its lattice, in the DFT code (3 atoms): 19 s on 16 vCPUs (AMD EPYC).", "RPBE single point, with a search for lower electronic states, in the DFT code, 4 runs (81 atoms): 99 to 150 s each on 8 vCPUs (AMD EPYC, Intel Xeon).", "r²SCAN single point, with a search for lower electronic states, in the DFT code, 5 runs (81 to 432 atoms): 16 to 69 s each on one H100.", "r²SCAN single point, with a search for lower electronic states, in the DFT code, 8 runs (144 atoms): 24 to 75 s each on one H200.", "PBEsol single point, with a search for lower electronic states, in the DFT code, 3 runs (144 to 432 atoms): 15 to 35 s each on one H100.", "PBEsol single point, with a search for lower electronic states, in the DFT code, 5 runs (144 atoms): 15 to 28 s each on one H200.", "RPBE single point, with a search for lower electronic states, in the DFT code, 4 runs (144 to 432 atoms): 19 to 32 s each on one H100.", "r²SCAN relaxation, in which at least one calculation stopped for want of memory, 4 runs: 1,179 to 3,013 s each on 8 vCPUs (AMD EPYC, Intel Xeon).", "r²SCAN relaxation, 4 runs (144 atoms): 27 to 98 s each on one H200.", "RPBE single point, with a search for lower electronic states, in the DFT code, 4 runs (144 atoms): 23 to 39 s each on one H200.", "rev-vdW-DF2 stresses of the perfect crystal, for its lattice, in the DFT code (3 atoms): 36 s on 16 vCPUs (Intel Xeon).", "rev-vdW-DF2 single point, with a search for lower electronic states, in the DFT code, 2 runs (81 atoms): 112 to 136 s each on 8 vCPUs (AMD EPYC).", "r²SCAN relaxation (432 atoms): 32 s on one H100.", "rev-vdW-DF2 single point, with a search for lower electronic states, in the DFT code, 2 runs (432 atoms): 34 to 38 s each on one H100."]}